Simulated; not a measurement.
{"formula": "CsKTl2F4", "space_group": "P2/m", "property": "orbital make-up of the electronic states", "method": {"name": "r²SCAN, with Löwdin's projections of the states", "program": "our DFT code", "known_error": "In our tests on 61 crystals, our DFT code and VASP agreed within 0.05 eV on a centre and 1 point on a share nine times in ten, but another choice of orbitals often changes a share by 10 to 60% of itself, and typically moves a centre by 0.1 eV, or by 0.3 for an early metal's d and 0.7 for a metal's p."}, "notes": ["Our DFT code projects the states on free atoms' orbitals, made orthogonal by Löwdin's method, and our own script averages over energy, so counts and shares are approximate.", "A shell's centre is the mean energy of the middle 80% of its filled states, over all its element's atoms, and its marks are the means around their 10% and 90% points. Its count includes its share of the bonds, so a formally empty shell has one too.", "What a shell has below the lowest energy that is counted, as in the 2s bands of N, O and F, is left out, so its count can be short.", "Energies are from the valence-band top, and states are counted down to −12 eV, or −17 for Cs 5p, K 3p and Tl 6s. A shell may have gaps between its marks, so its centre is a mean and needn't be a level. Weight in a distant band can pull a mark far out, and the centre too.", "The shares of the highest filled and the lowest empty state are means over any states that are degenerate with them. Those within 0.3 eV can differ, since a flatter band nearby can outweigh that state.", "The rest of the states lies in shells that aren't named, such as most elements' outer s, or in no orbital, as between the atoms. Most metals' empty p shells aren't projected on, so their neighbours' counts and shares take in part of that weight.", "The empty d shell of Cs isn't projected on, so the other atoms' shares take in part of that weight.", "These states are calculated without spin–orbit coupling, which would split Cs 5p and Tl 6p.", "The remaining notes are on the crystal's structure and ground state.", "Without spin–orbit coupling, the gap in r²SCAN of a halide of Tl or Pb is typically about 10% too narrow.", "With spin–orbit coupling a gap in r²SCAN is usually too narrow, so it needn't be nearer the real one than the gap without."], "structure": {"cell": {"a": 6.884, "b": 3.971, "c": 6.93, "beta": 109.28}, "sites": [["Cs", "1a", 0, 0, 0], ["K", "1e", 0.5, 0.5, 0], ["Tl", "1f", 0, 0.5, 0.5], ["Tl", "1g", 0.5, 0, 0.5], ["F", "2m", 0.2648, 0, 0.7533], ["F", "2n", 0.2689, 0.5, 0.2565]], "relaxed_in": "r²SCAN", "starting_structure": "a calculated one from the Alexandria database"}, "values": {"filled_shells": {"Cs 5p": {"electrons_per_atom": 5.9, "centre_eV": -6.59, "lower_mark_eV": -6.9, "upper_mark_eV": -5.0}, "K 3p": {"electrons_per_atom": 6.0, "centre_eV": -11.89, "lower_mark_eV": -11.9, "upper_mark_eV": -11.8}, "Tl 6s": {"electrons_per_atom": 1.8, "centre_eV": -2.92, "lower_mark_eV": -4.6, "upper_mark_eV": -0.2}, "Tl 6p": {"electrons_per_atom": 0.5, "centre_eV": -2.93, "lower_mark_eV": -5.8, "upper_mark_eV": -2.0}, "F 2p": {"electrons_per_atom": 5.7, "centre_eV": -2.25, "lower_mark_eV": -3.3, "upper_mark_eV": -1.3}}, "shares_within_0.3_eV_of_the_valence_band_top_percent": {"F 2p": 53, "Tl 6s": 43, "Tl 6p": 1, "the rest": 3}, "shares_within_0.3_eV_of_the_conduction_band_bottom_percent": {"Tl 6p": 77, "F 2p": 11, "Tl 6s": 1, "the rest": 11}, "shares_of_the_highest_filled_state_percent": {"F 2p": 54, "Tl 6s": 42, "Tl 6p": 1, "the rest": 2}, "shares_of_the_lowest_empty_state_percent": {"Tl 6p": 78, "F 2p": 12, "the rest": 10}}, "ground_state": {"method": "r²SCAN", "program": "our DFT code", "energy_above_hull_meV_per_atom": 55, "magnetic_order": "none"}, "notes_on_the_results": {"notes": ["The highest energy at which Cs 5p holds most of the states is −6.10 eV, and the next band begins 1.25 eV above that. The highest energy at which K 3p holds most of the states is −11.80 eV, and the next band begins 1.75 eV above that."]}, "run_times": {"this_property": ["Our DFT code, r²SCAN single point with density of states (8 atoms, 112 k-points, 1,134-point k-mesh for the density of states): 24 s on 16 vCPUs (Intel Xeon)."]}}